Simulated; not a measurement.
{"series": "addition to dangling bonds, as the site's atoms change (reaction: C₂H₄(g) → C₂H₄*; crystal: Si; face: (001)-2×1; cover of the other sites: none; site: neighbouring atoms of two dimers in one row)", "what_changes": "the site's atoms", "about": "These values are gathered from the members' own records, and the series may have further members that aren't given here. A pair of members is compared in the methods that have both. The methods disagree on it if two put it in opposite orders, each by more than any stated margin, and it's otherwise too close to tell if one is within that margin. Signs are counted likewise. A percentage is null where the mean size is within the margin. Agreement between methods doesn't show that they're right.", "quantities": [{"quantity": "the barrier from the lowest earlier minimum on the surface to the saddle, in eV", "methods_and_checks": ["Plane-wave PAW DFT on slabs in the DFT code, with no zero-point terms. A learned potential proposed the structures, r²SCAN+rVV10 converged them, and any other method is a single point on those. This sort of step missed our check against measurements. Against the measured activation energy of acetylene's sticking on Si(001), with zero-point terms added and the lowest of our mechanisms, r²SCAN+rVV10 was 0.50 eV too low (311% of its size). On the same structures the error was 0.48 eV (302%) in HSE06-D3(BJ), 0.41 eV (255%) in rev-vdW-DF2, 0.01 eV (6%) in RPBE. An apparent activation energy of sticking is only a rough measure of the saddle's energy from the gas. RPBE has no dispersion term, so can put a state that dispersion binds, as it does a large adsorbed molecule, far too high. The methods' agreement is therefore also counted without it."], "members": [{"member": "at neighbouring atoms of two dimers in one row (bare Ge and bare Ge)", "note": "Its own record lists a doubt.", "r²SCAN+rVV10": 0.24, "HSE06-D3(BJ)": 0.32, "rev-vdW-DF2": 0.21, "RPBE": 0.17}, {"member": "at neighbouring atoms of two dimers in one row (bare Si and bare Si)", "note": "Its own record lists a doubt.", "r²SCAN+rVV10": 0.19, "HSE06-D3(BJ)": 0.25, "rev-vdW-DF2": 0.14, "RPBE": 0.09}], "agreement": {"margin": 0.03, "all methods but RPBE": {"on_each_member's_sign": {"agree": 2, "disagree": 0}, "on_each_pair's_order": {"agree": 1, "disagree": 0}}, "all methods": {"on_each_member's_sign": {"agree": 2, "disagree": 0}, "on_each_pair's_order": {"agree": 1, "disagree": 0}}, "HSE06-D3(BJ) against r²SCAN+rVV10": {"on_each_member's_sign": {"agree": 2, "disagree": 0}, "on_each_pair's_order": {"agree": 1, "disagree": 0}, "mean_difference": 0.07, "mean_absolute_difference_as_percent_of_the_mean_size": 32.6, "mean_absolute_difference_in_changes_between_members_as_percent_of_their_mean_size": 40.0}, "rev-vdW-DF2 against r²SCAN+rVV10": {"on_each_member's_sign": {"agree": 2, "disagree": 0}, "on_each_pair's_order": {"agree": 1, "disagree": 0}, "mean_difference": -0.04, "mean_absolute_difference_as_percent_of_the_mean_size": 18.6, "mean_absolute_difference_in_changes_between_members_as_percent_of_their_mean_size": 40.0}, "RPBE against r²SCAN+rVV10": {"on_each_member's_sign": {"agree": 2, "disagree": 0}, "on_each_pair's_order": {"agree": 1, "disagree": 0}, "mean_difference": -0.085, "mean_absolute_difference_as_percent_of_the_mean_size": 39.5, "mean_absolute_difference_in_changes_between_members_as_percent_of_their_mean_size": 60.0}}}, {"quantity": "the largest rise on the whole way from the reactants to the products, any desorption included, in eV", "methods_and_checks": ["Plane-wave PAW DFT on slabs in the DFT code, with no zero-point terms. A learned potential proposed the structures, r²SCAN+rVV10 converged them, and any other method is a single point on those. This sort of step missed our check against measurements. Against the measured activation energy of acetylene's sticking on Si(001), with zero-point terms added and the lowest of our mechanisms, r²SCAN+rVV10 was 0.50 eV too low (311% of its size). On the same structures the error was 0.48 eV (302%) in HSE06-D3(BJ), 0.41 eV (255%) in rev-vdW-DF2, 0.01 eV (6%) in RPBE. An apparent activation energy of sticking is only a rough measure of the saddle's energy from the gas. RPBE has no dispersion term, so can put a state that dispersion binds, as it does a large adsorbed molecule, far too high. The methods' agreement is therefore also counted without it."], "members": [{"member": "at neighbouring atoms of two dimers in one row (bare Ge and bare Ge)", "note": "Its own record lists a doubt.", "r²SCAN+rVV10": 0.24, "HSE06-D3(BJ)": 0.32, "rev-vdW-DF2": 0.21, "RPBE": 0.17}, {"member": "at neighbouring atoms of two dimers in one row (bare Si and bare Si)", "note": "Its own record lists a doubt.", "r²SCAN+rVV10": 0.19, "HSE06-D3(BJ)": 0.25, "rev-vdW-DF2": 0.14, "RPBE": 0.09}], "agreement": {"margin": 0.03, "all methods but RPBE": {"on_each_member's_sign": {"agree": 2, "disagree": 0}, "on_each_pair's_order": {"agree": 1, "disagree": 0}}, "all methods": {"on_each_member's_sign": {"agree": 2, "disagree": 0}, "on_each_pair's_order": {"agree": 1, "disagree": 0}}, "HSE06-D3(BJ) against r²SCAN+rVV10": {"on_each_member's_sign": {"agree": 2, "disagree": 0}, "on_each_pair's_order": {"agree": 1, "disagree": 0}, "mean_difference": 0.07, "mean_absolute_difference_as_percent_of_the_mean_size": 32.6, "mean_absolute_difference_in_changes_between_members_as_percent_of_their_mean_size": 40.0}, "rev-vdW-DF2 against r²SCAN+rVV10": {"on_each_member's_sign": {"agree": 2, "disagree": 0}, "on_each_pair's_order": {"agree": 1, "disagree": 0}, "mean_difference": -0.04, "mean_absolute_difference_as_percent_of_the_mean_size": 18.6, "mean_absolute_difference_in_changes_between_members_as_percent_of_their_mean_size": 40.0}, "RPBE against r²SCAN+rVV10": {"on_each_member's_sign": {"agree": 2, "disagree": 0}, "on_each_pair's_order": {"agree": 1, "disagree": 0}, "mean_difference": -0.085, "mean_absolute_difference_as_percent_of_the_mean_size": 39.5, "mean_absolute_difference_in_changes_between_members_as_percent_of_their_mean_size": 60.0}}}, {"quantity": "the saddle's energy from the gas, in eV", "methods_and_checks": ["Plane-wave PAW DFT on slabs in the DFT code, with no zero-point terms. A learned potential proposed the structures, r²SCAN+rVV10 converged them, and any other method is a single point on those. This sort of step missed our check against measurements. Against the measured activation energy of acetylene's sticking on Si(001), with zero-point terms added and the lowest of our mechanisms, r²SCAN+rVV10 was 0.50 eV too low (311% of its size). On the same structures the error was 0.48 eV (302%) in HSE06-D3(BJ), 0.41 eV (255%) in rev-vdW-DF2, 0.01 eV (6%) in RPBE. An apparent activation energy of sticking is only a rough measure of the saddle's energy from the gas. RPBE has no dispersion term, so can put a state that dispersion binds, as it does a large adsorbed molecule, far too high. The methods' agreement is therefore also counted without it."], "members": [{"member": "at neighbouring atoms of two dimers in one row (bare Ge and bare Ge)", "note": "Its own record lists a doubt.", "r²SCAN+rVV10": -0.47, "HSE06-D3(BJ)": -0.43, "rev-vdW-DF2": -0.38, "RPBE": 0.11}, {"member": "at neighbouring atoms of two dimers in one row (bare Si and bare Si)", "note": "Its own record lists a doubt.", "r²SCAN+rVV10": -0.66, "HSE06-D3(BJ)": -0.61, "rev-vdW-DF2": -0.58, "RPBE": -0.08}], "agreement": {"margin": 0.03, "all methods but RPBE": {"on_each_member's_sign": {"agree": 2, "disagree": 0}, "on_each_pair's_order": {"agree": 1, "disagree": 0}}, "all methods": {"on_each_member's_sign": {"agree": 1, "disagree": 1}, "on_each_pair's_order": {"agree": 1, "disagree": 0}}, "HSE06-D3(BJ) against r²SCAN+rVV10": {"on_each_member's_sign": {"agree": 2, "disagree": 0}, "on_each_pair's_order": {"agree": 1, "disagree": 0}, "mean_difference": 0.045, "mean_absolute_difference_as_percent_of_the_mean_size": 8.0, "mean_absolute_difference_in_changes_between_members_as_percent_of_their_mean_size": 5.3}, "rev-vdW-DF2 against r²SCAN+rVV10": {"on_each_member's_sign": {"agree": 2, "disagree": 0}, "on_each_pair's_order": {"agree": 1, "disagree": 0}, "mean_difference": 0.085, "mean_absolute_difference_as_percent_of_the_mean_size": 15.0, "mean_absolute_difference_in_changes_between_members_as_percent_of_their_mean_size": 5.3}, "RPBE against r²SCAN+rVV10": {"on_each_member's_sign": {"agree": 1, "disagree": 1}, "on_each_pair's_order": {"agree": 1, "disagree": 0}, "mean_difference": 0.58, "mean_absolute_difference_as_percent_of_the_mean_size": 102.7, "mean_absolute_difference_in_changes_between_members_as_percent_of_their_mean_size": 0.0}}}, {"quantity": "the adsorption energy, in eV", "methods_and_checks": ["Plane-wave PAW DFT on slabs in the DFT code, with no zero-point terms. A learned potential proposed the structures, r²SCAN+rVV10 converged them, and any other method is a single point on those. This sort of step missed our check against measurements. Against the measured activation energy of acetylene's sticking on Si(001), with zero-point terms added and the lowest of our mechanisms, r²SCAN+rVV10 was 0.50 eV too low (311% of its size). On the same structures the error was 0.48 eV (302%) in HSE06-D3(BJ), 0.41 eV (255%) in rev-vdW-DF2, 0.01 eV (6%) in RPBE. An apparent activation energy of sticking is only a rough measure of the saddle's energy from the gas. RPBE has no dispersion term, so can put a state that dispersion binds, as it does a large adsorbed molecule, far too high. The methods' agreement is therefore also counted without it."], "members": [{"member": "at neighbouring atoms of two dimers in one row (bare Ge and bare Ge)", "note": "Its own record lists a doubt.", "r²SCAN+rVV10": -0.71, "HSE06-D3(BJ)": -0.75, "rev-vdW-DF2": -0.59, "RPBE": -0.06}, {"member": "at neighbouring atoms of two dimers in one row (bare Si and bare Si)", "note": "Its own record lists a doubt.", "r²SCAN+rVV10": -0.85, "HSE06-D3(BJ)": -0.86, "rev-vdW-DF2": -0.72, "RPBE": -0.18}], "agreement": {"margin": 0.03, "all methods but RPBE": {"on_each_member's_sign": {"agree": 2, "disagree": 0}, "on_each_pair's_order": {"agree": 1, "disagree": 0}}, "all methods": {"on_each_member's_sign": {"agree": 2, "disagree": 0}, "on_each_pair's_order": {"agree": 1, "disagree": 0}}, "HSE06-D3(BJ) against r²SCAN+rVV10": {"on_each_member's_sign": {"agree": 2, "disagree": 0}, "on_each_pair's_order": {"agree": 1, "disagree": 0}, "mean_difference": -0.025, "mean_absolute_difference_as_percent_of_the_mean_size": 3.2, "mean_absolute_difference_in_changes_between_members_as_percent_of_their_mean_size": 21.4}, "rev-vdW-DF2 against r²SCAN+rVV10": {"on_each_member's_sign": {"agree": 2, "disagree": 0}, "on_each_pair's_order": {"agree": 1, "disagree": 0}, "mean_difference": 0.125, "mean_absolute_difference_as_percent_of_the_mean_size": 16.0, "mean_absolute_difference_in_changes_between_members_as_percent_of_their_mean_size": 7.1}, "RPBE against r²SCAN+rVV10": {"on_each_member's_sign": {"agree": 2, "disagree": 0}, "on_each_pair's_order": {"agree": 1, "disagree": 0}, "mean_difference": 0.66, "mean_absolute_difference_as_percent_of_the_mean_size": 84.6, "mean_absolute_difference_in_changes_between_members_as_percent_of_their_mean_size": 14.3}}}, {"quantity": "the reaction energy, in eV", "methods_and_checks": ["Plane-wave PAW DFT on slabs in the DFT code, with no zero-point terms. A learned potential proposed the structures, r²SCAN+rVV10 converged them, and any other method is a single point on those. This sort of step missed our check against measurements. Against the measured activation energy of acetylene's sticking on Si(001), with zero-point terms added and the lowest of our mechanisms, r²SCAN+rVV10 was 0.50 eV too low (311% of its size). On the same structures the error was 0.48 eV (302%) in HSE06-D3(BJ), 0.41 eV (255%) in rev-vdW-DF2, 0.01 eV (6%) in RPBE. An apparent activation energy of sticking is only a rough measure of the saddle's energy from the gas. RPBE has no dispersion term, so can put a state that dispersion binds, as it does a large adsorbed molecule, far too high. The methods' agreement is therefore also counted without it."], "members": [{"member": "at neighbouring atoms of two dimers in one row (bare Ge and bare Ge)", "note": "Its own record lists a doubt.", "r²SCAN+rVV10": -1.44, "HSE06-D3(BJ)": -1.41, "rev-vdW-DF2": -0.92, "RPBE": -0.42}, {"member": "at neighbouring atoms of two dimers in one row (bare Si and bare Si)", "note": "Its own record lists a doubt.", "r²SCAN+rVV10": -2.28, "HSE06-D3(BJ)": -2.23, "rev-vdW-DF2": -1.82, "RPBE": -1.32}], "agreement": {"margin": 0.03, "all methods but RPBE": {"on_each_member's_sign": {"agree": 2, "disagree": 0}, "on_each_pair's_order": {"agree": 1, "disagree": 0}}, "all methods": {"on_each_member's_sign": {"agree": 2, "disagree": 0}, "on_each_pair's_order": {"agree": 1, "disagree": 0}}, "HSE06-D3(BJ) against r²SCAN+rVV10": {"on_each_member's_sign": {"agree": 2, "disagree": 0}, "on_each_pair's_order": {"agree": 1, "disagree": 0}, "mean_difference": 0.04, "mean_absolute_difference_as_percent_of_the_mean_size": 2.2, "mean_absolute_difference_in_changes_between_members_as_percent_of_their_mean_size": 2.4}, "rev-vdW-DF2 against r²SCAN+rVV10": {"on_each_member's_sign": {"agree": 2, "disagree": 0}, "on_each_pair's_order": {"agree": 1, "disagree": 0}, "mean_difference": 0.49, "mean_absolute_difference_as_percent_of_the_mean_size": 26.3, "mean_absolute_difference_in_changes_between_members_as_percent_of_their_mean_size": 7.1}, "RPBE against r²SCAN+rVV10": {"on_each_member's_sign": {"agree": 2, "disagree": 0}, "on_each_pair's_order": {"agree": 1, "disagree": 0}, "mean_difference": 0.99, "mean_absolute_difference_as_percent_of_the_mean_size": 53.2, "mean_absolute_difference_in_changes_between_members_as_percent_of_their_mean_size": 7.1}}}]}